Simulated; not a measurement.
{"formula": "In2P2O7", "space_group": "P2_1/c", "property": "Seebeck coefficient against doping and temperature", "of": {"carriers": "electrons"}, "method": {"name": "Boltzmann equation at a constant relaxation time, on r²SCAN's bands with spin–orbit coupling", "program": "The DFT code and BoltzTraP2 26.3.1", "known_error": "In our only tests with gaps over 1 eV in r²SCAN, on three oxides and TiCoSb, whose gaps reach 2.2 eV, it fell short of all 14 measured coefficients, typically by a third. Our checks add no k-points between the lines that a note describes, so a value can occasionally be off by several times what they show, above all where many bands cross near an edge, as in a supercell."}, "notes": ["Each mass is that of one parabolic band with as many electrons and the same conductivity or Seebeck coefficient.", "The values without an axis are for grains of all orientations side by side. In so low a symmetry the axes are the conductivity's principal ones, which are found anew at each doping and temperature.", "While one sign of carrier conducts, the coefficient depends on how the relaxation time changes with energy, and not on its length. The second set of values has scattering in proportion to the density of states, which in doped crystals missed measurements by more, nearly always falling short, and sometimes had the wrong sign.", "The highest power factor is sought among the dopings of 10¹⁷ to 10²¹ per cm³ that give the coefficient the carriers' own sign, and leave the Fermi level within 0.5 eV of the gap.", "Doping only moves the Fermi level in the static crystal's bands, which is crude at 10²¹ per cm³. Phonon drag and polarons are left out, and whether the crystal can be so doped or so heated isn't calculated.", "The remaining notes are on the crystal's structure and ground state.", "The gap in r²SCAN is typically 20 to 30% too narrow, by our tests."], "values": {"net_doping_per_cm3": [1e+18, 1e+19, 1e+20, 1e+21], "seebeck_coefficient_microvolt_per_K": {"300 K": [-558, -361, -175, -54], "600 K": [-651, -453, -260, -91], "900 K": [-699, -501, -305, -118]}, "seebeck_coefficient_with_scattering_by_density_of_states_microvolt_per_K": {"300 K": [-508, -311, -130, 0], "600 K": [-591, -393, -199, -32], "900 K": [-642, -444, -247, -68]}, "seebeck_coefficient_by_axis_microvolt_per_K": {"best conducting": {"300 K": [-560, -364, -180, -65], "600 K": [-662, -464, -270, -103], "900 K": [-711, -513, -316, -130]}, "second": {"300 K": [-564, -367, -175, -26], "600 K": [-634, -436, -240, -60], "900 K": [-675, -477, -279, null]}, "third": {"300 K": [null, null, null, -69], "600 K": [null, null, null, null], "900 K": [null, null, null, null]}}, "conductivity_over_relaxation_time_1e18_per_ohm_m_s": {"300 K": [0.023, 0.23, 2.2, 16], "600 K": [0.019, 0.19, 1.8, 13], "900 K": [0.014, 0.14, 1.4, 11]}, "conductivity_over_relaxation_time_by_axis_1e18_per_ohm_m_s": {"best conducting": {"300 K": [0.027, 0.27, 2.6, 21], "600 K": [0.023, 0.23, 2.2, 18], "900 K": [0.019, 0.18, 1.8, 15]}, "second": {"300 K": [0.026, 0.26, 2.5, 14], "600 K": [0.02, 0.2, 1.9, 11], "900 K": [0.014, 0.14, 1.3, 8.6]}, "third": {"300 K": [null, null, null, 12], "600 K": [null, null, null, null], "900 K": [null, null, null, null]}}, "fermi_level_above_the_conduction_band_bottom_eV": {"300 K": [-0.11, -0.04, 0.03, 0.17], "600 K": [-0.27, -0.15, -0.03, 0.15], "900 K": [-0.47, -0.29, -0.1, 0.12]}, "conductivity_mass_in_electron_masses": {"300 K": [1.2, 1.2, 1.3, 1.8], "600 K": [1.5, 1.5, 1.6, 2.1], "900 K": [2.0, 2.0, 2.0, 2.6]}, "seebeck_mass_in_electron_masses": {"300 K": [1.6, 1.6, 1.7, 1.8], "600 K": [1.7, 1.7, 1.7, 1.6], "900 K": [1.6, 1.6, 1.6, 1.5]}, "highest_power_factor_over_relaxation_time_1e10_W_per_m_K2_s": {"300 K": 7.0, "600 K": 15, "900 K": 18}, "doping_at_that_power_factor_per_cm3": {"300 K": 2e+20, "600 K": 3e+20, "900 K": 4e+20}, "seebeck_coefficient_at_that_power_factor_microvolt_per_K": {"300 K": -141, "600 K": -165, "900 K": -184}, "gap_of_these_bands_eV": 4.14}, "structure": {"cell": {"a": 7.539, "b": 10.484, "c": 8.503, "beta": 106.08}, "sites": [["In", "4e", 0.1678, 0.1802, 0.0634], ["In", "4e", 0.2385, 0.5996, 0.2594], ["P", "4e", 0.1324, 0.5973, 0.8265], ["P", "4e", 0.4378, 0.6372, 0.6902], ["O", "4e", 0.0113, 0.0055, 0.221], ["O", "4e", 0.0743, 0.729, 0.7517], ["O", "4e", 0.1357, 0.5911, 0.0028], ["O", "4e", 0.3144, 0.6069, 0.5213], ["O", "4e", 0.3387, 0.5704, 0.8158], ["O", "4e", 0.3711, 0.0788, 0.77], ["O", "4e", 0.4553, 0.7211, 0.2322]], "relaxed_in": "r²SCAN", "starting_structure": "a measured one from the Crystallography Open Database"}, "ground_state": {"method": "r²SCAN", "program": "dft", "energy_above_hull_meV_per_atom": 40, "magnetic_order": "none"}, "notes_on_the_results": {"notes": ["The bands have a gap of 4.14 eV, against a gap of 4.16 eV without spin–orbit coupling.", "Within 0.3 eV of their bottom, the conduction bands have minima at a point near k = (0.5, 0.33, 0) (2 valleys), at a point near k = (0.03, 0, 0.17) (2 valleys, 0.14 eV higher) and at a point near k = (0.22, 0.03, 0.04) (2 valleys, 0.25 eV higher). Here k is in the reciprocal axes of the conventional cell. Valleys with a barrier of under 15 meV between them count as one. Where two bands cross, the interpolation can make the crossing look like a valley.", "The sums count the calculated bands' states within 1.2 eV of the band edges, with BoltzTraP2's limit on the Fermi function's argument (fd._FD_XMAX) set to 60. For the second set, our script finds the mean squared velocity at each energy in bins of 0.005 meV, on up to eight randomly shifted k-meshes.", "BoltzTraP2 interpolated the bands from 430 k-points that symmetry leaves distinct, and misses further points near the edges by about 1 meV. The crystal's lattice planes lie up to 10.5 Å apart, so each k-point near a band edge was put on a line of 12 across the zone, at right angles to those planes. As a check, the sums were repeated with lines of half as many, and with a Fourier series that is smoother from one line to the next, each time with other random shifts. That changes the given tables of Seebeck coefficients and conductivities by 5% or less, with a coefficient's size taken as at least 86 μV/K and at most 500. Any that it changes by over 5%, or doesn't give, is null, as is an axis's coefficient wherever its conductivity is. So is any mass or power factor that rests on one, or itself changes by over 10%, or whose best doping isn't settled."]}, "run_times": {"this_property": ["r²SCAN+SOC single point with band energies, 3 runs (44 atoms, 20 k-points): from 1.7 min (bands at 35 k-points) to 3.8 min (bands at 126 k-points) on 16 vCPUs (Intel Xeon), summing to 7.4 min.", "r²SCAN+SOC single point with band energies, 3 runs (44 atoms, 20 k-points, bands at 95 k-points): 3.3 to 7.1 min each on 16 vCPUs (Intel Xeon), summing to 14 min.", "BoltzTraP2, band interpolation and Boltzmann transport, 3 runs (44 atoms, 13 bands): from 12 s to 13 s (both of those: 430 irreducible k-points) on 4 vCPUs (AMD EPYC), summing to 37 s.", "BoltzTraP2, band interpolation and search for valleys (44 atoms, 13 bands, 151 irreducible k-points): 3 s on 4 vCPUs (AMD EPYC).", "Together these used 5.8 vCPU-hours."]}}